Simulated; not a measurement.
{"formula": "Ta6MnFe", "space_group": "I4/mmm", "property": "relaxed structure and formation energy", "method": {"name": "r²SCAN", "program": "dft", "known_error": "On magnetic metals in our tests, it missed measured formation enthalpies by 0.08 eV per atom and volumes by 2% on average. Its competing phases and elements may have used any of our builds. Put on one zero, their energies agreed within 0.13 meV per atom in nine of ten, but about one magnetic run in fifty ended in another state."}, "notes": ["A learned potential took the relaxation's first steps, and DFT finished it. No distortion of lower symmetry was looked for, except any that an order of spins or orbitals brings, so the crystal may be unstable against one.", "The values with spin–orbit coupling rest on a further run, with no atom moved and the spins started along c. All the others leave it out.", "The hull is built from a list of measured and predicted phases of these elements, in the same method. Most of those were relaxed by a learned potential and then loosely by DFT, which in a few left the potential's cell as it was.", "In our tests the cohesive energies of 22 transition metals missed by 0.4 eV per atom on average, and a compound carries its elements' errors in proportion.", "The states at the Fermi level are averaged over about 0.1 eV.", "A label such as Ta1 counts that element's sites, in the structure's order.", "The formation energy is relative to bcc Ta, antiferromagnetic δ-Mn (lower in r²SCAN than its usual form) and ferromagnetic bcc Fe.", "Our list of phases has no other structure of this formula, so none was compared.", "r²SCAN puts the magnetic metals Cr, Fe and Co too low in energy beside many of their compounds, so one that has been made can seem unstable, most of all where that element is among its competing phases. In our tests, the formation energies of CoSb, Co₂P, Zr₂Co, HfCo₂, FeGe, FeSi and Cr₃Si lay about 0.1 to 0.2 eV per atom above measured ones, but those of Pt's alloys with Cr or Fe (CrPt₃, FePt, FePt₃ and Fe₃Pt) lay about as far below.", "r²SCAN can give a metal moments that are too large, or that the real one lacks, and can choose the wrong order."], "caution": "Some of these results are doubtful; see the notes after them.", "structure": {"cell": {"a": 4.439, "c": 13.164}, "sites": [["Ta", "4e", 0, 0, 0.2498], ["Ta", "8g", 0, 0.5, 0.1144], ["Mn", "2a", 0, 0, 0], ["Fe", "2b", 0, 0, 0.5]], "relaxed_in": "r²SCAN", "before_relaxation": {"source": "a calculated one from the Alexandria database", "space_group": "I4/mmm", "cell": {"a": 4.475, "c": 13.059}, "sites": [["Ta", "4e", 0, 0, 0.2495], ["Ta", "8g", 0, 0.5, 0.1157], ["Mn", "2a", 0, 0, 0], ["Fe", "2b", 0, 0, 0.5]]}}, "values": {"formation_energy_eV_per_atom": -0.007, "energy_above_hull_meV_per_atom": 54, "cohesive_energy_eV_per_atom": 6.96, "band_gap_eV": 0.0, "states_at_fermi_level_per_eV_per_atom": 0.55, "unenhanced_sommerfeld_coefficient_mJ_per_K2_per_mol_of_atoms": 1.29, "density_g_per_cm3": 15.32, "volume_Å3_per_atom": 16.21, "magnetic_order": "antiferromagnetic", "kind_of_order_is_decided_in_this_method": false, "net_moment_μB_per_formula_unit": 0.0, "formation_energy_with_spin_orbit_eV_per_atom": -0.017, "band_gap_with_spin_orbit_eV": 0.0, "states_at_fermi_level_with_spin_orbit_per_eV_per_atom": 0.56, "dimensions_of_bonding": 3, "is_polar": false, "nearest_neighbours_Å": {"Ta–Fe": 2.68, "Ta–Mn": 2.68, "Ta–Ta": 2.85}, "neighbours": {"Ta1": "12 Ta (8 at 2.85 and 4 at 3.14 Å), 1 Mn at 3.29 Å and 1 Fe at 3.29 Å", "Ta2": "2 Mn at 2.68 Å, 2 Fe at 2.68 Å and 10 Ta (9 at 2.85 to 3.14 and 1 at 3.57 Å)", "Mn": "10 Ta (8 at 2.68 and 2 at 3.29 Å) and 4 Fe at 3.14 Å", "Fe": "10 Ta (8 at 2.68 and 2 at 3.29 Å) and 4 Mn at 3.14 Å"}, "lowest_mixture_of_other_formulas": [{"formula": "Ta", "space_group": "P-42_1m", "share_of_atoms": 0.479, "formation_energy_eV_per_atom": -0.01, "lies_below_the_elements_reference": true, "structure_is_from": "the Materials Project"}, {"formula": "Ta7Fe6", "space_group": "R-3m", "share_of_atoms": 0.271, "formation_energy_eV_per_atom": -0.089, "structure_is_from": "the Materials Project"}, {"formula": "TaMn", "space_group": "Pm-3m", "share_of_atoms": 0.25, "formation_energy_eV_per_atom": -0.131, "structure_is_by_analogy": true}], "energy_above_that_mixture_meV_per_atom": 54}, "notes_on_the_results": {"notes": ["The magnetic order is undecided, since the lowest states are too close to rank with confidence."]}, "run_times": {"relaxation_and_ground_state": ["The learned potential PET-OMat, first guess at the structure, which DFT may not use (8 atoms): 13 s on 4 vCPUs (Intel Xeon).", "r²SCAN single point, 13 runs: from 5 s (8 atoms, 400 k-points, light settings) to 55 s (16 atoms, 144 k-points, spin-polarised, light settings) on 4 vCPUs (AMD EPYC), summing to 4.4 min.", "r²SCAN single point, 11 runs (spin-polarised): from 11 s (16 atoms, 196 k-points, light settings) to 75 s (32 atoms, 128 k-points, light settings) on 16 vCPUs (AMD EPYC), summing to 5.3 min.", "r²SCAN relaxation, 6 runs (spin-polarised): from 13 s (8 atoms, 288 k-points, 5 steps) to 34 s (16 atoms, 392 k-points, 5 steps) on 16 vCPUs (AMD EPYC), summing to 2.1 min.", "r²SCAN single point (8 atoms, 288 k-points, spin-polarised, light settings): 20 s on 4 vCPUs (AMD EPYC).", "r²SCAN single point with band energies (16 atoms, 384 k-points, bands at 111 k-points, spin-polarised): 39 s on 16 vCPUs (AMD EPYC).", "r²SCAN single point with density of states (16 atoms, 147 k-points, 1,176-point k-mesh for the density of states, spin-polarised): 28 s on 16 vCPUs (AMD EPYC).", "r²SCAN+SOC single point with density of states (16 atoms, 147 k-points, 1,176-point k-mesh for the density of states): 1.8 min on 16 vCPUs (AMD EPYC).", "Together these used 3.1 vCPU-hours."]}}